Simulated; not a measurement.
{"formula": "K2C3O5N4", "space_group": "P2_1/c", "property": "Bader charges", "method": {"name": "r²SCAN, with Bader's analysis of the density", "program": "our DFT code", "known_error": "In our tests on over 100 crystals, our DFT code's and VASP's mean charges of an element differed by 0.01 e in the median, and by about 0.3 e at most, in perchlorates, where our DFT code's match a calculation with all the electrons."}, "notes": ["Sites are numbered by element in the order of the structure's list, and are given only where an element's atoms differ by 0.05 e or more.", "A Bader charge is not an oxidation state: in a salt it's usually smaller, and in an alloy it also counts how the atoms share the space.", "Our own script averages the atoms' charges, and gives any maximum of the density on a bond between two like atoms of a non-metal or metalloid to those atoms.", "The remaining notes are on the crystal's structure and ground state.", "The gap in r²SCAN is typically 20 to 30% too narrow, by our tests."], "values": {"mean_charges_e": {"K": 0.89, "C": 0.9, "O": -0.71, "N": -0.23}, "charges_of_unlike_sites_e": {"C1": 1.0, "C2": 0.85, "C3": 0.84, "O1": -1.25, "O2": -0.56, "O3": -0.56, "O4": -0.59, "O5": -0.6, "N1": -0.63, "N2": -0.64, "N3": 0.18, "N4": 0.16}, "mean_basin_volumes_Å3": {"K": 20.2, "C": 7.1, "O": 16.2, "N": 10.7}}, "structure": {"cell": {"a": 4.278, "b": 26.117, "c": 6.99, "beta": 107.77}, "sites": [["K", "4e", 0.1266, 0.2058, 0.0202], ["K", "4e", 0.1641, 0.5312, 0.7622], ["C", "4e", 0.0969, 0.1011, 0.4367], ["C", "4e", 0.1955, 0.1519, 0.5133], ["C", "4e", 0.2085, 0.6144, 0.2134], ["O", "4e", 0.2304, 0.0586, 0.489], ["O", "4e", 0.3053, 0.0987, 0.0456], ["O", "4e", 0.3169, 0.6334, 0.7544], ["O", "4e", 0.364, 0.535, 0.3339], ["O", "4e", 0.4891, 0.2108, 0.7363], ["N", "4e", 0.0244, 0.6884, 0.0836], ["N", "4e", 0.2657, 0.6659, 0.2206], ["N", "4e", 0.4307, 0.5819, 0.3392], ["N", "4e", 0.4651, 0.1656, 0.6695]], "relaxed_in": "r²SCAN", "starting_structure": "a measured one from the Crystallography Open Database"}, "ground_state": {"method": "r²SCAN", "program": "our DFT code", "energy_above_hull_meV_per_atom": 609, "magnetic_order": "none"}, "run_times": {"this_property": ["Our DFT code, r²SCAN single point with Bader charges (56 atoms, 48 k-points): 41 s on 16 vCPUs (AMD EPYC)."]}}